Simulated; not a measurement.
{"film": "amorphous In–Ga–Zn oxide (In:Ga:Zn = 2:1:1)", "defect": "an oxygen vacancy", "method": "Plane-wave PAW DFT in VASP 6.6.1, with the potentials In_d, Ga_d_GW, Zn, O and H, at 450 eV, in a periodic amorphous cell of about 72 metal atoms, made self-consistent at the one k-point (¼, ¼, ¼). Each run begins with a rough one in PBEsol, which in a charged cell gives a BRMIX warning, as it starts from neutral atoms. Every run is a single point at a structure that r²SCAN relaxed in our DFT code, in a cell that a learned potential had quenched. A defect's structure is a minimum from a search about one site. It needn't be the lowest there, nor its charge the stable one. The cell has one defect for about 100 O, and a uniform background cancels any charge. Its O are matched to the perfect film's by the least movement, which also names any vacant site, and a distance from the defect is from the nearest of that site and its H. The O K edge is the absorption of X-rays by one O's 1s electron, in the dipole approximation, as the mean of three polarisations. The cell is made self-consistent, without spin, with a whole 1s electron or half of one taken from that O and from the cell, in the meta-GGA r²SCAN or LAK. With that density held, the empty levels are found at four special k-points. A line's energy is its level, plus the cost in total energy of the whole hole in the same functional, plus one constant for each method, which puts crystalline ZnO's highest peak at 537.6 eV, the median of seven published spectra, which span 1.1 eV. Lines are Gaussians, 1 eV wide at half height, and there are no vibrations or excitations of a second electron. Everything is for 528 to 548 eV. The edge is where the cross-section first reaches 0.25 Mb, the mean energy is weighted by it, and a peak is a maximum that stands out by 3% of the highest. An initial-state shift is the depth of r²SCAN's 1s level with no hole, less the mean in the perfect cell. For that, the levels of the half of the atoms that lie furthest from the defect are aligned with the perfect cell's. The O is the hydroxyl's, or at a vacancy the one within 4 Å whose level the vacancy changes most, up or down. It's compared with the O at the same site of the perfect film. A film's spectrum would be the mean over all its O. The initial-state shifts aren't corrected for the charged defect's periodic images or background. In, Ga and Zn count as bonded to O within 2.65, 2.35 and 2.5 Å, and to H within 2.45, 2.2 and 2.25, and H to O within 1.3.", "film's_making": "The film is modelled by 8 cubic, periodic and stoichiometric cells of 171 atoms, with no surface and no hydrogen of their own. A learned potential cooled each from a melt, at 10 K/ps from 1,900 to 700 K, at no pressure. r²SCAN relaxed the cells to zero pressure, though a cube keeps a shear stress of about 1 GPa, and aged them: it put a vacancy (neutral, and +2) or a proton at each O, or a hydride beside each metal atom, relaxed, undid that and relaxed again, and kept any form that was over 0.04 eV lower with no O–O or metal–metal bond. A wider search can still find lower ones. A sputtered or ALD film isn't made so, and its structure may differ.", "known_errors": "At three sites in r²SCAN with a whole hole, a 3×3×3 mesh in place of the four k-points changed the cross-section by 1% on average, and moved the edge and peaks by at most 0.1 eV, though a faint peak can come or go. No larger cell was tried, and no second code has repeated a spectrum.", "lab_check": "Six measured peaks of crystalline β-Ga₂O₃, In₂O₃ and Mg(OH)₂ were compared with our nearest ones. On the scale that we had fixed beforehand, from the highest peaks of ZnO and MgO, r²SCAN's with a whole hole were 1.0 eV off on average, or 30% of the peaks' spacing, which misses our bar of 15%. That matched different peaks of MgO, so after seeing the spectra we set the scale here on ZnO alone. On it the miss is 0.5 eV (15%) with a whole hole in either functional, which is no fresh test. Half a hole does as well on the oxides, but gives no separate first peak in the hydroxide. The heights weren't checked, and we found no measured spectrum of a film like these or of a defect.", "series": "O K edges: oxygen vacancies in amorphous In–Ga–Zn oxide (In:Ga:Zn = 2:1:1)", "cell": {"name": "cell 2, site 84", "atoms_with_no_defect": "In36 Ga18 Zn18 O99", "side_Å": 13.01, "film's_density_g/cm³": 6.1}, "charge": "+2", "metals_about_the_vacant_site_in_the_perfect_film": "In2GaZn", "atoms_within_4_Å_of_the_defect_or_described_below,_by_their_numbers_in_this_cell,_xyz_in_Å": "the vacant site: 0.00 0.00 0.00; O 83: -1.18 1.22 -1.10; Zn 65: 2.02 -0.83 0.43; Ga 37: -0.49 0.03 -2.31; In 21: -1.06 -2.19 0.06; O 107: -0.11 -1.71 -1.73; O 152: 0.67 -1.96 1.29; In 2: -0.67 2.41 0.70; O 94: 2.57 0.72 -0.70; O 161: -2.43 1.53 1.40; O 100: 1.02 0.76 -3.02; O 157: 2.59 0.36 2.01; O 114: -2.97 -1.49 -0.60; O 72: -1.96 -2.05 1.97; O 149: 0.94 3.32 -0.58; Zn 68: 1.90 2.25 -1.90; Zn 55: -0.35 -1.76 3.07; O 79: 2.71 -2.02 -1.23; In 7: -3.38 -0.45 1.36; O 140: 0.68 2.95 2.21; In 0: 1.26 1.27 3.34; Ga 44: -2.20 2.68 -1.84; O 147: -1.86 -0.63 -3.43; O 96: -0.11 -0.07 3.95; Zn 60: -3.43 -0.20 -2.04", "about_this_form": ["The perfect film here is a lower form of the cell, to which the search for this defect led."], "O": "atom 147", "is": "the most changed O within 4 Å", "neighbours_(and_how_many_O_each_metal_has)": "Ga at 1.89 Å (4 O), In at 2.11 Å (6 O), Zn at 2.14 Å (4 O), In at 2.25 Å (6 O)", "from_the_defect_Å": 3.95, "in_the_perfect_film": "Ga at 2.06 Å (5 O), Zn at 2.09 Å (5 O), In at 2.11 Å (6 O), In at 2.23 Å (6 O)", "moved_from_there_Å": 0.09, "initial-state_shift_in_r²SCAN_eV": 0.49, "of_which_the_change_from_the_perfect_film_eV": 0.7, "absorption_in_the_perfect_film": {"cross-section_in_Mb_at_every_0.5_eV_from_528_eV": {"r²SCAN, whole hole": "0.00 0.00 0.00 0.00 0.01 0.02 0.06 0.15 0.30 0.53 0.75 0.83 0.82 0.84 0.90 0.88 0.76 0.76 0.87 0.89 0.78 0.66 0.57 0.53 0.55 0.54 0.53 0.56 0.55 0.48 0.39 0.35 0.34 0.33 0.31 0.29 0.27 0.26 0.27 0.29 0.33", "r²SCAN, half a hole": "0.00 0.00 0.00 0.01 0.03 0.06 0.12 0.21 0.35 0.53 0.69 0.77 0.79 0.83 0.95 0.93 0.85 0.95 1.10 1.09 0.98 0.83 0.71 0.69 0.68 0.67 0.71 0.75 0.69 0.56 0.47 0.44 0.45 0.42 0.37 0.32 0.31 0.31 0.31 0.35 0.37", "LAK, whole hole": "0.00 0.00 0.00 0.00 0.01 0.03 0.07 0.16 0.30 0.50 0.72 0.81 0.82 0.86 0.92 0.86 0.72 0.74 0.85 0.84 0.73 0.62 0.55 0.50 0.52 0.52 0.51 0.54 0.54 0.47 0.39 0.34 0.34 0.33 0.31 0.28 0.26 0.25 0.26 0.29 0.33"}, "peaks_in_eV_(and_Mb)": {"r²SCAN, whole hole": "535.2 (0.91), 537.3 (0.90), 541.7 (0.56)", "r²SCAN, half a hole": "535.2 (0.97), 537.2 (1.11), 541.5 (0.75)", "LAK, whole hole": "535.1 (0.92), 537.2 (0.86), 541.7 (0.55)"}, "edge_eV": {"r²SCAN, whole hole": 531.85, "r²SCAN, half a hole": 531.65, "LAK, whole hole": 531.85}, "mean_energy_eV": {"r²SCAN, whole hole": 538.36, "r²SCAN, half a hole": 538.6, "LAK, whole hole": 538.36}}, "absorption_with_the_defect": {"cross-section_in_Mb_at_every_0.5_eV_from_528_eV": {"r²SCAN, whole hole": "0.00 0.00 0.00 0.00 0.00 0.01 0.03 0.09 0.23 0.42 0.69 0.94 1.01 0.93 0.89 0.99 0.94 0.76 0.69 0.78 0.81 0.70 0.59 0.50 0.44 0.44 0.46 0.48 0.51 0.53 0.48 0.41 0.36 0.33 0.32 0.32 0.33 0.30 0.27 0.26 0.27", "r²SCAN, half a hole": "0.00 0.00 0.00 0.00 0.01 0.02 0.07 0.15 0.27 0.42 0.63 0.80 0.92 0.89 0.95 1.12 1.07 0.92 0.96 1.04 0.99 0.90 0.77 0.63 0.58 0.56 0.56 0.60 0.66 0.66 0.58 0.49 0.43 0.39 0.39 0.40 0.37 0.33 0.30 0.30 0.32", "LAK, whole hole": "0.00 0.00 0.00 0.00 0.00 0.01 0.03 0.10 0.23 0.41 0.65 0.91 1.00 0.92 0.91 1.00 0.89 0.70 0.67 0.76 0.77 0.66 0.56 0.47 0.42 0.42 0.44 0.46 0.50 0.51 0.46 0.40 0.35 0.33 0.31 0.32 0.32 0.29 0.26 0.25 0.27"}, "peaks_in_eV_(and_Mb)": {"r²SCAN, whole hole": "533.9 (1.01), 535.6 (1.00), 537.8 (0.82), 542.4 (0.53)", "r²SCAN, half a hole": "534.1 (0.92), 535.6 (1.14), 537.5 (1.04), 542.2 (0.67)", "LAK, whole hole": "533.9 (1.00), 535.5 (1.00), 537.8 (0.78), 542.3 (0.51)"}, "edge_eV": {"r²SCAN, whole hole": 532.07, "r²SCAN, half a hole": 531.92, "LAK, whole hole": 532.05}, "mean_energy_eV": {"r²SCAN, whole hole": 538.41, "r²SCAN, half a hole": 538.65, "LAK, whole hole": 538.39}}, "change_from_the_perfect_film_eV": {"edge": {"r²SCAN, whole hole": 0.22, "r²SCAN, half a hole": 0.27, "LAK, whole hole": 0.2}, "mean energy": {"r²SCAN, whole hole": 0.05, "r²SCAN, half a hole": 0.04, "LAK, whole hole": 0.04}}, "run_times": ["r²SCAN ground state, with core levels and field gradients, in VASP, 2 runs (170 to 171 atoms): 578 to 908 s each on 16 vCPUs (AMD EPYC).", "r²SCAN single point with a core hole, and its absorption at that density, in VASP, 2 runs (170 to 171 atoms): 1,749 to 2,080 s each on 16 vCPUs (Intel Xeon).", "r²SCAN single point with half a core hole, and its absorption at that density, in VASP, 2 runs (170 to 171 atoms): 1,816 to 3,120 s each on 16 vCPUs (AMD EPYC, Intel Xeon).", "LAK single point with a core hole, and its absorption at that density, in VASP, 2 runs (170 to 171 atoms): 2,168 to 2,502 s each on 16 vCPUs (AMD EPYC, Intel Xeon).", "LAK ground state, with core levels and field gradients, in VASP, 2 runs (170 to 171 atoms): 497 to 659 s each on 16 vCPUs (Intel Xeon)."]}